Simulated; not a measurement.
{"formula": "K2GeAs2", "space_group": "Ibam", "property": "band gap under pressure", "method": {"name": "r²SCAN+rVV10, from cells of slightly less and more volume with the shape and atoms relaxed, at 0 K", "program": "dft", "known_error": "In our tests of r²SCAN on nine mostly stiff crystals without moments, the gap's dE/d ln V was on average 1.0 eV from the measured one and its dE/dP 7 meV per GPa, though a soft crystal's error per GPa can be many times that."}, "caution": "Some of these results are doubtful; see the notes after them.", "structure": {"cell": {"a": 6.957, "b": 13.291, "c": 6.528}, "sites": [["K", "8j", 0.1662, 0.3575, 0], ["Ge", "4a", 0, 0, 0.25], ["As", "8j", 0.1736, 0.1039, 0]], "relaxed_in": "r²SCAN+rVV10", "starting_structure": "a measured one from the Crystallography Open Database"}, "values": {"gap_slope_with_pressure_meV_per_GPa": -2.9, "gap_slope_with_log_volume_eV": 0.07, "least_direct_gap_slope_with_log_volume_eV": 0.38, "hydrostatic_bulk_modulus_GPa": 24.1}, "ground_state": {"method": "r²SCAN+rVV10", "program": "dft", "energy_above_hull_meV_per_atom": 0, "band_gap_eV": 1.09, "magnetic_order": "none"}, "notes_on_the_results": {"notes": ["With 2% less and more volume (steps of 0.02 in ln V), and the shape and atoms relaxed, the pressure changes by +0.51 and −0.46 GPa, which is a bulk modulus of 24.1 GPa. Each 1% of volume changes a by 0.41%, b by 0.35% and c by 0.25%.", "The r²SCAN+rVV10 gap changes by −2 meV when squeezed and by +1 meV when stretched, so dE/d ln V is 0.07 eV and dE/dP is −2.9 meV per GPa.", "The least direct gap changes by −8 meV when squeezed and by +7 meV when stretched, so its dE/d ln V is 0.38 eV and its dE/dP is −15.6 meV per GPa.", "A slope of under 1 eV in the volume is within the method's error, so even its sign is unsure.", "The remaining notes are on the crystal's structure and ground state.", "At its size, the gap in r²SCAN+rVV10 is typically 20 to 40% too narrow, by our tests, and can be under half the real one."]}, "run_times": {"this_property": ["r²SCAN+rVV10 relaxation in a fixed cell, 6 runs (10 atoms, 128 k-points): from 8 s (1 step) to 15 s (3 steps) on 16 vCPUs (AMD EPYC), summing to 67 s.", "r²SCAN+rVV10 single point with band energies, 3 runs (10 atoms, 32 k-points, bands at 39 k-points): 12 to 17 s each on 4 vCPUs (AMD EPYC), summing to 41 s.", "Together these used 21 vCPU-minutes."]}}